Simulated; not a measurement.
{"formula": "LaRhAuSi2", "space_group": "I-4m2", "property": "plasma frequency and Fermi velocity", "method": {"name": "r²SCAN", "program": "The DFT code and BoltzTraP2 26.3.1", "known_error": "In our tests on 28 metals, its plasma frequencies missed the measured ones by 13% in the median and were mostly too high, most of all in the magnets Fe and FeSn, at 1.7 and 2.6 times the measured."}, "notes": ["BoltzTraP2 interpolated the bands from 180 irreducible k-points. The sums over the Fermi surface are at 300 K, without spin–orbit coupling. The plasma frequency is Drude's, unscreened. All electrons are taken to have one mean free path λ, which isn't calculated. Correlations that make electrons heavier are left out."], "values": {"plasma_frequency_eV": 4.56, "rms_fermi_velocity_1e5_m_per_s": 4.7, "resistivity_times_mean_free_path_1e-16_ohm_m2": 12.3, "lowest_plasma_frequency_eV": 4.01, "highest_plasma_frequency_eV": 5.49, "resistivity_times_mean_free_path_along_best_axis_1e-16_ohm_m2": 9.63, "resistivity_times_mean_free_path_along_worst_axis_1e-16_ohm_m2": 14.3}, "structure": {"cell": {"a": 4.276, "c": 10.11}, "sites": [["La", "2a", 0, 0, 0], ["Rh", "2c", 0, 0.5, 0.25], ["Au", "2d", 0, 0.5, 0.75], ["Si", "4e", 0, 0, 0.3798]], "relaxed_in": "r²SCAN", "starting_structure": "a calculated one from the Open Quantum Materials Database"}, "ground_state": {"method": "r²SCAN", "program": "dft", "energy_above_hull_meV_per_atom": 99, "magnetic_order": "none"}, "notes_on_the_results": {"notes": ["The plasma frequency is 4.01 eV in the ab plane and 5.49 along c, with a root mean square of 4.56. On their own k-mesh, these sums have 0.66 states per eV and atom at the Fermi level.", "The resistivity times λ is 14.3 × 10⁻¹⁶ Ω m² in the ab plane and 9.63 along c, with a harmonic mean of 12.3."]}, "run_times": {"this_property": ["r²SCAN single point with band energies, 3 runs (5 atoms, 512 k-points): from 13 s (bands at 89 k-points) to 31 s (bands at 320 k-points) on 4 vCPUs (AMD EPYC), summing to 60 s.", "BoltzTraP2, band interpolation and Boltzmann transport, 2 runs (5 atoms, 4 bands): 6 s (89 irreducible k-points) and 7 s (180 irreducible k-points) on 4 vCPUs (AMD EPYC).", "Together these used 4.9 vCPU-minutes."]}}